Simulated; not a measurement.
{"formula": "Sc4NiPt2Ag", "space_group": "R-3m", "property": "optical response and colour of a metal", "method": {"name": "r²SCAN", "program": "dft", "known_error": "In our tests on 21 metals, its reflectance near 633 nm missed the measured one by 4 percentage points in the median, but by 19 to 28 in copper, TiN and AuAl₂, and in an earlier test by 38 in VN."}, "notes": ["The spectrum is that of independent particles, without local fields or spin–orbit coupling. The free electrons' damping isn't calculated, but taken as 0.1 eV. The transitions between bands are smeared by 0.1 eV, and their lifetimes, which would smooth peaks and dips, are left out.", "A reflectance is a flat surface's at normal incidence, and the colour is that of its mirror reflection in daylight. They and ε are means over polarisations. The film is free-standing and has that mean ε, and the sunlight is AM1.5G. The sphere is far smaller than the wavelength, and a value for a range is a mean over photon energy. The dip is the lowest clear local minimum from 390 to 750 nm, and its place is only rough.", "The lowest plasmon is taken as the first energy at which ε₁ rises through zero with an ε₂ under 2, or under 5 if that zero is sharp. The strongest peak of energy loss can lie far higher. Over 8 eV ε₁ often grazes zero, so the plasmon can be many eV wide, and another zero could have counted. Its energy hasn't been tested against measurement."], "values": {"unscreened_plasma_energy_of_free_electrons_eV": 4.99, "least_unscreened_plasma_energy_over_polarisations_eV": 4.78, "polarisation_of_plasmon_and_onset": "none, as they are those of the mean ε", "lowest_plasmon_eV": 12.3, "interband_onset_eV": null, "reflectance_percent": {"450 nm": 26, "550 nm": 37, "633 nm": 48, "650 nm": 51}, "permittivity_at_633_nm": {"ε1": -3.1, "ε2": 6.9}, "dip_in_reflectance": {"wavelength_nm": 460, "reflectance_percent": 25}, "interband_ε2": {"0.5 eV": 88, "0.75 eV": 38, "1 eV": 15, "1.25 eV": 8.7, "1.5 eV": 7.0, "2 eV": 6.6, "3 eV": 6.5, "5 eV": 10}, "plasmonic_quality_−ε1/ε2_at_633_nm": 0.45, "colour_CIELAB": {"L*": 68, "a*": 6, "b*": 16, "C*": 17}, "sunlight_absorbed_by_an_opaque_piece_percent": 40, "daylight_through_a_10_nm_film_percent": 53, "width_of_hyperbolic_range_eV": 0.0, "absorption_of_a_small_sphere_in_water_um2_per_um3": {"400 to 700 nm": 26, "700 to 1350 nm": 7.8}, "mean_interband_ε2_from_800_to_2500_nm": 26}, "structure": {"cell": {"a": 4.639, "c": 22.763}, "sites": [["Sc", "6c", 0, 0, 0.1202], ["Sc", "6c", 0, 0, 0.3712], ["Ni", "3a", 0, 0, 0], ["Pt", "6c", 0, 0, 0.2502], ["Ag", "3b", 0, 0, 0.5]], "relaxed_in": "r²SCAN", "starting_structure": "a calculated one from the Alexandria database"}, "ground_state": {"method": "r²SCAN", "program": "dft", "energy_above_hull_meV_per_atom": 8, "magnetic_order": "none"}, "notes_on_the_results": {"notes": ["The free electrons' plasma energy is 4.99 eV (5.1 across c and 4.8 along c). The mean ε₁ first rises through zero at 2.35 eV, but with an ε₂ of 6.2 that is too damped to count as a plasmon. The lowest zero that is sharp, or has little loss, is the plasmon at 12.30 eV.", "Up to 8 eV, the mean ε₂ of the transitions between bands has a local peak of 11 at 4.8 eV. It is already over 1 at 0.3 eV, the lowest energy that is looked at, so no onset is given. A clear window, in which it stays under 1 just above the plasmon, is looked for only where the plasmon lies under 5 eV.", "Between 0.5 and 5 eV, a small sphere of it in water absorbs with its most prominent peak at 2.16 eV, where its cross-section for each volume is 32 μm² per μm³ and ε is −1.3 + 6.3i for the polarisation that absorbs most. By 5 eV that cross-section has risen further, to 45. The sphere's plasmon needs ε₁ near −3.5 and a small ε₂.", "From 5.11 eV to 5.49 eV, ε₁ is negative for one polarisation and positive for another, and that is the widest of several such stretches. But to count as hyperbolic it has to be larger in size than ε₂ in both, and no such range is 0.05 eV wide. Within that stretch it comes nearest at 5.40 eV, where ε is −0.50 + 8.9i across c and 0.42 + 9.4i along c."]}, "run_times": {"this_property": ["r²SCAN single point with independent-particle optics (8 atoms, 500 k-points, 137 bands, k·p interpolation between the k-points): 85 s on 4 vCPUs (AMD EPYC)."]}}